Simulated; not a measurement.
{"formula": "SrYAgSe3", "space_group": "C2/m", "property": "spin–orbit splittings at the band edges", "method": {"name": "r²SCAN with spin–orbit coupling", "program": "dft", "known_error": "In our tests on 11 semiconductors with no atom heavier than tellurium, r²SCAN's split-off energies were typically 5% under the measured ones (in Carrier and Wei, arXiv:cond-mat/0403409), while its gaps are usually too narrow, and its spin splittings have had only one test against measurement (Sakano et al., arXiv:1205.3005)."}, "notes": ["The bands, and so the gap, were made self-consistent with spin–orbit coupling, with no atom moved.", "The crystal has an inversion, which with time reversal keeps every level twofold, so no band's spins are split.", "Coordinates of k are in the reciprocal axes of the conventional cell.", "The remaining notes are on the crystal's structure and ground state.", "r²SCAN+rVV10 puts Cu's and Ag's filled d levels too high, so such a compound's gap is typically 0.6 to 1.1 eV too narrow, and can close."], "caution": "The crystal's structure or ground state is in some doubt; see the notes after the results.", "structure": {"cell": {"a": 18.014, "b": 4.109, "c": 8.591, "beta": 103.2}, "sites": [["Ag", "4i", 0.0277, 0, 0.7119], ["Sr", "4i", 0.3684, 0, 0.9287], ["Y", "4i", 0.335, 0, 0.4121], ["Se", "2a", 0, 0, 0], ["Se", "2d", 0, 0.5, 0.5], ["Se", "4i", 0.1714, 0, 0.3595], ["Se", "4i", 0.1824, 0, 0.8259]], "relaxed_in": "r²SCAN+rVV10", "starting_structure": "a calculated one from the Open Quantum Materials Database"}, "values": {"r²SCAN_gap_without_the_coupling_eV": 1.05, "r²SCAN_gap_with_the_coupling_eV": 1.03, "valence_top_at": "Γ", "conduction_bottom_at": "zone-boundary point k = (1, 0, 0)", "valence_spin_splitting_meV": 0, "valence_spin_splitting_coefficient_α_eV_Å": 0, "conduction_spin_splitting_meV": 0, "conduction_spin_splitting_coefficient_α_eV_Å": 0}, "ground_state": {"method": "r²SCAN+rVV10", "program": "dft", "energy_above_hull_meV_per_atom": 11, "magnetic_order": "none"}, "notes_on_the_results": {"notes": ["Without the coupling, neither edge is a threefold level that lies clear of the other bands, so no split-off energy is given.", "The remaining notes are on the crystal's structure and ground state.", "The crystal lies 11 meV per atom above another structure of this formula, one from Alexandria in space group P2_1/m."]}, "run_times": {"this_property": ["r²SCAN single point, 2 runs (12 atoms): 9 s (36 k-points) and 20 s (144 k-points) on 4 vCPUs (AMD EPYC).", "r²SCAN single point with band energies (12 atoms, 36 k-points, bands at 64 k-points): 10 s on 16 vCPUs (AMD EPYC).", "r²SCAN single point with band energies (12 atoms, 36 k-points, bands at 11 k-points): 11 s on 4 vCPUs (AMD EPYC).", "r²SCAN+SOC single point with band energies (12 atoms, 36 k-points, with a search for the band edges over many further k-points): 16 s on 16 vCPUs (AMD EPYC).", "Together these used 9.6 vCPU-minutes."]}}